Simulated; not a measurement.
{"formula": "InAlWO6", "space_group": "P-31c", "property": "refractive index and optical absorption", "method": {"name": "r²SCAN by independent particles, moved to HSE06's gap, without excitons, local fields, phonons or spin–orbit coupling", "program": "dft", "known_error": "In our tests on 54 crystals with direct gaps over 1.2 eV, it missed the refractive index measured below the gap by 3% on average, while Abbe numbers were about a quarter too high, and absorption near the edge was often only half the measured."}, "notes": ["If p, d or f levels of W form a band edge, spin–orbit coupling mixes them, which can brighten a weak or forbidden transition, though not one that parity forbids.", "The onsets share the error of HSE06's gap. In our tests on 35 oxides of early transition metals to which it gave over 4 eV, HSE06's gap was always wider than the measured one, mostly an edge of absorption, by 1.0 eV on average.", "Coordinates of k are in the reciprocal axes of the conventional cell.", "The remaining notes are on the crystal's structure and ground state.", "In a wide-gap oxide of Ti, V, Nb, Ta, Mo or W, the gap in r²SCAN is typically 0 to 15% below the measured edge of absorption, by our tests."], "values": {"refractive_index_at_long_wavelengths": 2.13, "electronic_permittivity": 4.54, "refractive_index_at_589_nm": 2.2, "refractive_index_at_589_nm_by_polarisation": {"across c": 2.22, "along c": 2.15}, "birefringence_at_long_wavelengths": 0.069, "birefringence_at_589_nm": 0.069, "abbe_number": 23, "onset_of_direct_absorption_at_1_per_μm_eV": 4.47, "onset_above_band_gap_eV": 0.42, "onset_of_direct_absorption_at_10_per_μm_eV": 4.65, "direct_absorption_at_589_nm_per_μm": 0, "efficiency_of_an_ideal_solar_cell_0.5_μm_thick_by_direct_absorption_percent": 0.0}, "structure": {"cell": {"a": 4.982, "c": 9.185}, "sites": [["In", "2b", 0, 0, 0], ["Al", "2c", "1/3", "2/3", 0.25], ["W", "2d", "2/3", "1/3", 0.25], ["O", "12i", 0.0027, 0.36, 0.1375]], "relaxed_in": "r²SCAN", "starting_structure": "a calculated one from the Alexandria database"}, "ground_state": {"method": "r²SCAN", "program": "dft", "energy_above_hull_meV_per_atom": 12, "magnetic_order": "none"}, "notes_on_the_results": {"notes": ["Every transition is moved up by 1.02 eV, which makes the least direct gap 4.31 eV, as in HSE06. The band gap in HSE06 is 4.05 eV, and without phonons nothing is absorbed between the two.", "The transition across r²SCAN's least direct gap, at a point near k = (0.29, 0.29, 0.48), is forbidden or nearly so: its Kane energy 2|p|²/m is under 0.01 eV. The first transition at that point whose mean Kane energy is 1 eV or more lies 1.65 eV higher.", "The polarisations' onsets lie close together: their spread, from where one reaches 1 per μm to where all do, is 0.06 eV.", "Up to 11 eV, the mean ε₂, smoothed, has a peak of 7.3 at 5.8 eV."]}, "run_times": {"this_property": ["HSE06 single point with band energies (18 atoms, 32 k-points, bands at 3 k-points): 16 s on 16 vCPUs (AMD EPYC).", "r²SCAN single point with independent-particle optics, 2 runs (18 atoms, 108 k-points): 11 s (1 k-point for the optics, 37 empty bands) and 7.2 min (57 empty bands) on 4 vCPUs (AMD EPYC).", "Together these used 34 vCPU-minutes."]}}